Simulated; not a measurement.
{"formula": "Na3Sm2DySe6", "space_group": "C2/m", "property": "refractive index and optical absorption", "method": {"name": "r²SCAN+rVV10 by independent particles, moved to HSE06's gap, without excitons, local fields, phonons or spin–orbit coupling", "program": "our DFT code", "known_error": "We have no test with 4f electrons held in the core, and in our tests on 54 other crystals with direct gaps over 1.2 eV, it missed the refractive index measured below the gap by 3% on average."}, "notes": ["The 4f electrons of Sm and Dy are held in the core, so every transition from or to them is missing, and the real crystal can absorb light below these onsets.", "The onsets share the error of HSE06's gap. In our tests on six semiconductors with 4f electrons in the core, HSE06's gap was narrower than the measured one, mostly an edge of absorption, by 0.35 eV on average and by up to 0.6.", "Coordinates of k are in the reciprocal axes of the conventional cell.", "The remaining notes are on the crystal's structure and ground state.", "Sm and Dy are calculated as trivalent, with their 4f electrons held in the core, so those moments and levels are left out. Their PAW files are pslibrary's, regenerated with an added f projector that was set by agreement with VASP.", "Sm's empty 4f level may really lie below the conduction band, and narrow the gap.", "The gap in r²SCAN+rVV10 is usually too narrow, unless a real 4f level lies inside it."], "structure": {"cell": {"a": 7.207, "b": 12.48, "c": 7.279, "beta": 109.28}, "sites": [["Na", "2a", 0, 0, 0], ["Na", "4g", 0, 0.3326, 0], ["Sm", "4h", 0, 0.1665, 0.5], ["Dy", "2d", 0, 0.5, 0.5], ["Se", "4i", 0.2505, 0, 0.7357], ["Se", "8j", 0.2428, 0.3359, 0.736]], "relaxed_in": "r²SCAN+rVV10", "starting_structure": "a calculated one from the Alexandria database"}, "values": {"refractive_index_at_long_wavelengths": 2.39, "electronic_permittivity": 5.69, "refractive_index_at_589_nm": 2.55, "refractive_index_at_589_nm_by_polarisation": {"perpendicular to the ab plane": 2.43, "along b": 2.61, "along a": 2.61}, "birefringence_at_long_wavelengths": 0.137, "birefringence_at_589_nm": 0.187, "abbe_number": 10, "onset_of_direct_absorption_at_1_per_μm_eV": 3.42, "onset_above_band_gap_eV": 0.86, "onset_of_direct_absorption_at_10_per_μm_eV": 3.49, "direct_absorption_at_589_nm_per_μm": 0, "efficiency_of_an_ideal_solar_cell_0.5_μm_thick_by_direct_absorption_percent": 1.2}, "ground_state": {"method": "r²SCAN+rVV10", "program": "our DFT code", "energy_above_hull_meV_per_atom": 1, "magnetic_order_without_4f_moments": "none"}, "notes_on_the_results": {"notes": ["Every transition is moved up by 0.48 eV, which makes the least direct gap 3.02 eV, as in HSE06. The band gap in HSE06 is 2.56 eV, and without phonons nothing is absorbed between the two.", "The transition across r²SCAN+rVV10's least direct gap, at a point near k = (0, 0.83, 0), is forbidden or nearly so: its Kane energy 2|p|²/m is under 0.01 eV. The first transition at that point whose mean Kane energy is 1 eV or more lies 0.53 eV higher.", "Direct absorption that is under 1 per μm, but can still matter in a thick piece, begins at the least direct gap of 3.02 eV.", "The polarisations' onsets lie close together: their spread, from where one reaches 1 per μm to where all do, is 0.03 eV.", "Up to 10 eV, the mean ε₂, smoothed by 0.1 eV, has peaks of 11 at 3.9 eV and 10 at 6.5 eV.", "Sunlight (AM1.5G) offers 5.5 mA/cm² above the band gap of 2.56 eV, of which a film 500 nm thick on a mirror, with no reflection at its front, absorbs 0.6 by direct transitions. With only the radiative loss of a perfect absorber with that gap, a film's efficiency would be 1.2%. With so indirect a gap a real film also absorbs with a phonon's help, as silicon does, and could be far more efficient."]}, "run_times": {"this_property": ["Our DFT code, HSE06 single point with band energies (12 atoms, 36 k-points, bands at 5 k-points): 3.1 min on 16 vCPUs (Intel Xeon).", "Our DFT code, r²SCAN+rVV10 single point with independent-particle optics (12 atoms, 63 k-points, 150 bands, k·p interpolation between the k-points): 3.0 min on 4 vCPUs (Intel Xeon).", "Our DFT code, r²SCAN+rVV10 single point with independent-particle optics (12 atoms, 63 k-points, 1 k-point for the optics, 40 empty bands): 66 s on 4 vCPUs (Intel Xeon).", "Together these used 66 vCPU-minutes."]}}